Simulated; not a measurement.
{"formula": "BaIrO3", "space_group": "Pm-3m", "property": "sound speeds, the Debye temperature, and rough estimates of the thermal conductivity", "method": {"name": "Christoffel's equation for sound, starting from the crystal as relaxed in r²SCAN", "program": "dft", "run_in": "r²SCAN", "by_quantity": ["Debye temperature, longitudinal speed of sound, transverse speed of sound: r²SCAN, from the elastic constants"], "in_general": "The elastic constants, from strained cells in the ground state's own method, give the speeds and the Debye temperature. Cahill's model gives the conductivity of a glass, and Slack's formula a rough one for the crystal, with no scattering calculated and the anharmonicity guessed from Poisson's ratio. In our test on 51 measured crystals, with r²SCAN's elastic constants, Slack's was typically off by a factor of 2.6, either way. The ground state's own program gives the stresses. Our own scripts fit the elastic constants to them, and apply the published formulas.", "caveats": ["The ground state's runs didn't search the filling of the open d or f shell, so a state of lower energy, perhaps with a gap, may have been missed."]}, "values": {"longitudinal_sound_speed_of_a_polycrystal_in_km/s": 5.38, "shear_sound_speed_of_a_polycrystal_in_km/s": 2.79, "Debye_mean_of_the_sound_speeds_in_km/s": 3.12, "highest_sound_speed_in_any_direction_in_km/s": 5.48, "lowest_sound_speed_in_any_direction_in_km/s": 2.59, "acoustic_impedance_of_a_polycrystal_in_MRayl": 51.7, "Debye_temperature_from_the_elastic_constants_in_K": 394, "least_lattice_thermal_conductivity_at_300_K_by_Cahill's_model_in_W/(m_K)": 0.97, "lattice_thermal_conductivity_at_300_K_by_Slack's_formula_in_W/(m_K)": null}, "structure": {"cell": {"a": 4.026}, "sites": [["Ba", "1a", 0, 0, 0], ["Ir", "1b", 0.5, 0.5, 0.5], ["O", "3c", 0, 0.5, 0.5]], "relaxed_in": "r²SCAN", "starting_structure": "a calculated one from the Materials Project"}, "notes_on_the_results": {"notes": ["Sound, from the elastic constants by the DFT code's r²SCAN: in a polycrystal 5.38 km/s lengthwise and 2.79 in shear, from a bulk modulus of 178 GPa, a shear modulus of 74.7 GPa and a density of 9.61 g/cm³. Its acoustic impedance is 51.7 MRayl.", "The three waves' speeds in km/s are 5.24, 2.93 and 2.93 along a. Over all directions they range from 2.59 to 5.48.", "Debye temperature: 394 K, from a mean speed of 3.12 km/s, which is over the single crystal's directions and weights the slowest waves most.", "Cahill's model gives 0.97 W/(m K) at 300 K for the conductivity that its lattice would have as a glass, which is roughly the least that it could have.", "In r²SCAN it is a metal, whose electrons carry and scatter heat, so Slack's estimate is left out."]}, "run_times": {"this_calculation": ["r²SCAN relaxation in a fixed cell for the elastic constants, 6 runs (10 atoms, 2,601 k-points, spin-polarised, 1 step): 20 s to 2.6 min each on 16 vCPUs, summing to 7.2 min."]}}